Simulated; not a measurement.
{"formula": "SrSiO3", "space_group": "P-1", "property": "phonon spectrum", "method": {"name": "harmonic phonons by finite displacements in r²SCAN", "program": "The DFT code for the forces and phonopy 4.13 for the interpolation, with our own scripts for the force constants and sums", "known_error": "In our tests of r²SCAN on insulators without moments, the highest optical frequency at Γ, without any longitudinal shift, was typically 1.3% from the measured one (91 crystals) and the entropy at 298 K 1.2% (62), with nine in ten within about 6 and 4%, but one soft polar mode was 30% too low."}, "notes": ["The force constants are from frozen waves at 8 distinct wavevectors, on a superlattice that is at least 13 Å across.", "The LO–TO splitting is from Born charges and ε∞ found by perturbation theory with r²SCAN.", "The optical frequencies at Γ are without the shift of the longitudinal modes.", "The sums over the modes are given whether or not the crystal survives to each temperature, and leave out anharmonicity and thermal expansion.", "An instability between the calculated wavevectors could be missed, as could a weak one to a uniform strain.", "The Debye temperature is that of a Debye spectrum with the same mean frequency, and can lie far from the usual one, which rests on the sound waves.", "The dispersion's lines are in the reciprocal axes of the conventional cell, and run from Γ up to the wave that doubles the primitive cell. A point with * is interpolated, which is least sure for the lowest branches, and can make a real mode imaginary. At ζ = 0 the longitudinal modes have their shift for that direction.", "Wavevectors q are in the reciprocal axes of the conventional cell.", "The remaining notes are on the crystal's structure and ground state.", "A real form can lie above another if it is made at high pressure or temperature. DFT can also misrank two forms, as r²SCAN puts rutile above anatase, and hcp Co above bcc.", "The gap in r²SCAN is typically 20 to 30% too narrow, by our tests."], "caution": "The crystal's structure or ground state is in some doubt; see the notes after the results.", "structure": {"cell": {"a": 6.944, "b": 6.957, "c": 9.705, "alpha": 69.54, "beta": 83.24, "gamma": 75.49}, "sites": [["Sr", "2i", 0.0789, 0.4124, 0.3373], ["Sr", "2i", 0.2402, 0.251, 0.9976], ["Sr", "2i", 0.4127, 0.7704, 0.349], ["Si", "2i", 0.0445, 0.0179, 0.7044], ["Si", "2i", 0.2691, 0.7698, 0.9786], ["Si", "2i", 0.3849, 0.6636, 0.7071], ["O", "2i", 0.0318, 0.7413, 0.3943], ["O", "2i", 0.1335, 0.6034, 0.0554], ["O", "2i", 0.1363, 0.1009, 0.2611], ["O", "2i", 0.1373, 0.9937, 0.862], ["O", "2i", 0.2342, 0.8939, 0.622], ["O", "2i", 0.2731, 0.4756, 0.7377], ["O", "2i", 0.3822, 0.8371, 0.0824], ["O", "2i", 0.4254, 0.3718, 0.4004], ["O", "2i", 0.4403, 0.6866, 0.8612]], "relaxed_in": "r²SCAN", "starting_structure": "a calculated one from the Materials Project"}, "values": {"has_imaginary_modes": false, "highest_frequency_cm-1": 1088, "optical_frequencies_at_gamma_cm-1": [56, 62, 76, 79, 100, 100, 108, 110, 111, 120, 124, 128, 128, 141, 144, 154, 160, 162, 168, 175, 178, 179, 187, 193, 202, 206, 214, 214, 235, 237, 239, 246, 249, 288, 291, 295, 296, 316, 321, 335, 342, 346, 353, 369, 378, 379, 382, 395, 403, 445, 455, 459, 459, 466, 471, 480, 483, 484, 494, 495, 497, 572, 579, 636, 642, 684, 724, 727, 731, 855, 856, 914, 919, 924, 926, 936, 938, 944, 945, 963, 971, 982, 984, 1004, 1022, 1022, 1036], "highest_longitudinal_frequency_at_gamma_cm-1": 1085, "frequencies_at_zone_boundary_cm-1": {"q = (0, 0, 1/2)": [27, 41, 55, 63, 70, 79, 93, 97, 100, 104, 111, 114, 126, 128, 133, 138, 139, 146, 156, 156, 160, 162, 168, 173, 182, 191, 195, 205, 206, 214, 221, 233, 237, 242, 247, 253, 289, 290, 296, 301, 315, 322, 335, 337, 346, 365, 368, 376, 377, 384, 397, 408, 445, 456, 459, 461, 466, 480, 483, 484, 490, 493, 500, 504, 576, 577, 638, 640, 687, 724, 739, 741, 855, 856, 915, 919, 925, 926, 932, 938, 947, 958, 977, 978, 983, 993, 1023, 1025, 1034, 1039], "q = (1/2, 0, 0)": [48, 55, 69, 73, 83, 83, 91, 103, 104, 106, 117, 122, 126, 127, 132, 143, 147, 152, 154, 163, 166, 167, 170, 183, 186, 190, 198, 202, 213, 216, 223, 227, 234, 238, 250, 251, 288, 288, 299, 307, 318, 319, 332, 337, 347, 352, 358, 361, 372, 386, 394, 398, 442, 450, 458, 465, 471, 474, 484, 486, 490, 495, 508, 520, 570, 573, 638, 641, 703, 723, 730, 732, 855, 856, 913, 915, 918, 923, 934, 941, 946, 953, 976, 981, 997, 999, 1005, 1015, 1043, 1052], "q = (0, 1/2, 0)": [49, 74, 74, 75, 85, 89, 98, 98, 103, 109, 111, 119, 125, 128, 132, 139, 139, 143, 154, 155, 170, 171, 177, 178, 182, 187, 202, 209, 213, 216, 225, 231, 232, 236, 244, 254, 286, 288, 295, 307, 317, 321, 332, 335, 345, 349, 358, 367, 373, 380, 398, 401, 442, 449, 458, 462, 475, 477, 481, 489, 489, 493, 511, 519, 572, 572, 640, 641, 706, 712, 732, 735, 855, 856, 915, 918, 919, 922, 936, 937, 944, 948, 977, 979, 984, 999, 1007, 1029, 1041, 1062], "q = (0, 1/2, 1/2)": [56, 61, 66, 72, 81, 92, 94, 95, 100, 101, 116, 122, 129, 133, 141, 142, 151, 153, 154, 158, 163, 164, 170, 184, 186, 191, 203, 205, 211, 213, 222, 227, 228, 239, 243, 247, 285, 291, 300, 303, 318, 320, 335, 337, 347, 353, 365, 368, 378, 381, 392, 392, 444, 447, 458, 460, 470, 471, 482, 485, 491, 494, 514, 519, 571, 573, 639, 642, 712, 721, 725, 733, 855, 856, 916, 918, 919, 922, 926, 933, 947, 953, 974, 983, 990, 1002, 1003, 1038, 1044, 1049], "q = (1/2, 1/2, 0)": [58, 63, 69, 79, 84, 89, 96, 101, 106, 111, 122, 126, 130, 133, 135, 140, 144, 145, 158, 160, 168, 168, 175, 178, 193, 197, 200, 202, 206, 215, 223, 229, 234, 237, 253, 255, 287, 288, 291, 297, 304, 321, 335, 337, 339, 349, 364, 372, 376, 387, 392, 399, 448, 457, 458, 462, 468, 469, 478, 489, 490, 493, 494, 497, 574, 582, 640, 647, 686, 728, 728, 740, 855, 856, 911, 912, 920, 921, 935, 936, 941, 946, 974, 982, 983, 991, 1010, 1026, 1028, 1088], "q = (1/2, 1/2, 1/2)": [59, 61, 72, 79, 84, 90, 98, 103, 110, 120, 120, 122, 127, 130, 138, 139, 146, 149, 154, 156, 165, 168, 178, 180, 191, 194, 200, 204, 206, 218, 218, 233, 234, 236, 251, 253, 287, 289, 294, 296, 301, 320, 335, 341, 342, 351, 362, 370, 371, 387, 393, 394, 447, 451, 456, 465, 470, 477, 481, 486, 487, 496, 497, 497, 574, 580, 640, 642, 688, 725, 735, 740, 855, 856, 910, 912, 919, 920, 930, 941, 945, 947, 979, 980, 984, 992, 1007, 1026, 1041, 1076], "q = (1/2, 0, 1/2)": [61, 68, 75, 79, 89, 93, 96, 97, 102, 104, 113, 115, 127, 133, 139, 139, 142, 149, 156, 163, 169, 170, 175, 181, 186, 189, 190, 209, 210, 218, 224, 227, 227, 240, 246, 250, 285, 287, 299, 302, 319, 320, 331, 340, 344, 357, 358, 364, 375, 381, 392, 396, 445, 446, 456, 465, 466, 472, 486, 488, 492, 493, 509, 522, 572, 572, 637, 642, 708, 718, 725, 739, 855, 856, 915, 917, 919, 923, 925, 936, 953, 958, 973, 980, 999, 1002, 1010, 1020, 1040, 1045]}, "dispersion_cm-1": {"(ζ, 0, 0)": {"ζ = 0": [0, 0, 0, 56, 62, 76, 79, 100, 101, 108, 111, 111, 120, 124, 128, 132, 141, 144, 155, 162, 163, 168, 177, 179, 185, 193, 200, 206, 206, 214, 216, 235, 237, 246, 246, 261, 288, 291, 296, 296, 317, 321, 335, 346, 352, 353, 369, 378, 379, 387, 396, 403, 445, 458, 459, 459, 466, 472, 482, 484, 494, 494, 497, 507, 572, 579, 636, 643, 699, 727, 730, 731, 855, 856, 914, 919, 925, 926, 936, 944, 945, 955, 971, 971, 982, 998, 1006, 1022, 1036, 1061], "ζ = 1/4*": [32, 37, 65, 68, 78, 81, 86, 93, 100, 103, 112, 116, 126, 127, 129, 134, 142, 145, 157, 160, 164, 171, 172, 180, 188, 191, 197, 204, 210, 215, 221, 231, 235, 242, 247, 257, 288, 290, 295, 303, 318, 321, 333, 342, 348, 353, 364, 370, 374, 386, 396, 400, 443, 454, 458, 463, 468, 474, 483, 485, 490, 496, 505, 512, 571, 576, 637, 642, 701, 725, 730, 732, 855, 856, 913, 917, 921, 925, 934, 943, 946, 954, 973, 976, 990, 998, 1005, 1020, 1039, 1058], "ζ = 1/2": [48, 55, 69, 73, 83, 83, 91, 103, 104, 106, 117, 122, 126, 127, 132, 143, 147, 152, 154, 163, 166, 167, 170, 183, 186, 190, 198, 202, 213, 216, 223, 227, 234, 238, 250, 251, 288, 288, 299, 307, 318, 319, 332, 337, 347, 352, 358, 361, 372, 386, 394, 398, 442, 450, 458, 465, 471, 474, 484, 486, 490, 495, 508, 520, 570, 573, 638, 641, 703, 723, 730, 732, 855, 856, 913, 915, 918, 923, 934, 941, 946, 953, 976, 981, 997, 999, 1005, 1015, 1043, 1052]}, "(0, ζ, 0)": {"ζ = 0": [0, 0, 0, 56, 62, 76, 79, 100, 100, 108, 110, 111, 120, 124, 128, 132, 143, 144, 154, 162, 168, 169, 175, 179, 186, 193, 197, 202, 206, 214, 216, 235, 237, 239, 246, 268, 289, 291, 296, 301, 319, 321, 335, 346, 348, 353, 369, 379, 380, 383, 396, 403, 445, 458, 459, 459, 466, 472, 481, 484, 492, 494, 497, 509, 572, 579, 636, 645, 698, 727, 727, 731, 855, 856, 914, 919, 925, 926, 936, 942, 945, 946, 971, 978, 982, 997, 1011, 1022, 1036, 1066], "ζ = 1/4*": [40, 44, 61, 71, 77, 82, 90, 96, 100, 108, 112, 117, 119, 123, 129, 134, 139, 145, 153, 156, 165, 173, 174, 182, 184, 189, 196, 205, 213, 216, 223, 232, 235, 237, 243, 264, 287, 291, 294, 304, 316, 323, 334, 344, 345, 350, 363, 373, 377, 380, 397, 402, 443, 453, 458, 461, 470, 478, 480, 487, 489, 495, 504, 514, 571, 576, 638, 643, 700, 720, 731, 733, 855, 856, 913, 918, 924, 925, 934, 941, 943, 948, 974, 978, 984, 998, 1008, 1026, 1038, 1064], "ζ = 1/2": [49, 74, 74, 75, 85, 89, 98, 98, 103, 109, 111, 119, 125, 128, 132, 139, 139, 143, 154, 155, 170, 171, 177, 178, 182, 187, 202, 209, 213, 216, 225, 231, 232, 236, 244, 254, 286, 288, 295, 307, 317, 321, 332, 335, 345, 349, 358, 367, 373, 380, 398, 401, 442, 449, 458, 462, 475, 477, 481, 489, 489, 493, 511, 519, 572, 572, 640, 641, 706, 712, 732, 735, 855, 856, 915, 918, 919, 922, 936, 937, 944, 948, 977, 979, 984, 999, 1007, 1029, 1041, 1062]}, "(0, 0, ζ)": {"ζ = 0": [0, 0, 0, 58, 62, 76, 79, 100, 100, 108, 110, 111, 120, 124, 128, 131, 141, 144, 159, 162, 166, 168, 178, 179, 186, 187, 193, 202, 206, 214, 226, 235, 237, 239, 246, 257, 289, 291, 296, 301, 316, 321, 335, 342, 346, 353, 369, 378, 379, 385, 403, 405, 445, 456, 459, 466, 466, 475, 483, 484, 490, 494, 497, 505, 573, 579, 636, 642, 685, 727, 731, 746, 855, 856, 914, 919, 924, 926, 936, 938, 945, 962, 971, 982, 983, 991, 1022, 1022, 1036, 1041], "ζ = 1/4*": [19, 25, 54, 57, 67, 76, 79, 96, 103, 104, 109, 116, 119, 126, 133, 135, 141, 145, 158, 160, 162, 166, 170, 179, 181, 189, 195, 203, 207, 214, 224, 234, 237, 241, 246, 255, 289, 290, 296, 300, 315, 322, 335, 338, 347, 358, 369, 376, 379, 385, 400, 407, 445, 456, 460, 462, 467, 477, 482, 486, 489, 494, 498, 505, 574, 578, 637, 641, 686, 726, 734, 744, 855, 856, 914, 919, 925, 926, 934, 938, 946, 960, 974, 980, 983, 992, 1022, 1023, 1036, 1039], "ζ = 1/2": [27, 41, 55, 63, 70, 79, 93, 97, 100, 104, 111, 114, 126, 128, 133, 138, 139, 146, 156, 156, 160, 162, 168, 173, 182, 191, 195, 205, 206, 214, 221, 233, 237, 242, 247, 253, 289, 290, 296, 301, 315, 322, 335, 337, 346, 365, 368, 376, 377, 384, 397, 408, 445, 456, 459, 461, 466, 480, 483, 484, 490, 493, 500, 504, 576, 577, 638, 640, 687, 724, 739, 741, 855, 856, 915, 919, 925, 926, 932, 938, 947, 958, 977, 978, 983, 993, 1023, 1025, 1034, 1039]}}, "density_of_states": {"bin_width_cm-1": 100, "percent_of_modes": [9, 21, 14, 14, 12, 4, 3, 4, 2, 13, 5]}, "mean_frequency_cm-1": 436, "mean_frequency_by_element_cm-1": {"Sr": 137, "Si": 585, "O": 486}, "debye_temperature_of_the_mean_frequency_K": 836, "widest_gap_cm-1": 105, "branch_groups": [{"branches": 52, "range_cm-1": [0, 408], "kinetic_energy_percent": {"O": 53, "Sr": 34, "Si": 12}}, {"branches": 12, "range_cm-1": [441, 522], "kinetic_energy_percent": {"O": 77, "Si": 22}}, {"branches": 2, "range_cm-1": [570, 582], "kinetic_energy_percent": {"O": 72, "Si": 27}}, {"branches": 2, "range_cm-1": [636, 648], "kinetic_energy_percent": {"O": 80, "Si": 20}}, {"branches": 4, "range_cm-1": [684, 750], "kinetic_energy_percent": {"Si": 51, "O": 49}}, {"branches": 2, "range_cm-1": [855, 856], "kinetic_energy_percent": {"O": 81, "Si": 19}}, {"branches": 16, "range_cm-1": [910, 1088], "kinetic_energy_percent": {"O": 65, "Si": 35}}], "zero_point_energy_meV_per_atom": 81.1, "vibrational_free_energy_meV_per_atom": {"50 K": 81, "100 K": 79, "200 K": 70, "298 K": 54, "600 K": -28, "1000 K": -190}, "vibrational_entropy_J_per_K_mol_atoms": {"50 K": 1.5, "100 K": 5.1, "200 K": 12.5, "298 K": 18.7, "600 K": 32.7, "1000 K": 44.5}, "isochoric_heat_capacity_J_per_K_mol_atoms": {"50 K": 3.2, "100 K": 7.7, "200 K": 13.7, "298 K": 17.3, "600 K": 22.1, "1000 K": 23.8}, "isochoric_specific_heat_at_298_K_J_per_g_K": 0.528, "mean_on_site_force_constant_N_per_m": {"Sr": 120, "Si": 741, "O": 300}, "rms_displacement_along_one_axis_at_298_K_Å": {"Sr": 0.091, "Si": 0.077, "O": 0.096}, "rms_displacement_along_one_axis_at_0_K_Å": {"Sr": 0.041, "Si": 0.043, "O": 0.058}, "rms_displacement_by_axis_at_298_K_Å": {"Sr": {"a": 0.097, "b": 0.094, "c": 0.087}, "Si": {"a": 0.079, "b": 0.079, "c": 0.074}, "O": {"a": 0.1, "b": 0.099, "c": 0.092}}}, "measured": ["Measured on SrSiO3 (C2/c): heat capacity 88.3 J/(mol K) (296.39 K).", "Measured on SrSiO3 (C2/c): heat capacity 20.815 cal/(mol K) (298 K).", "Measured on SrSiO3 (C2/c): heat capacity 21.16 cal/(mol K) (298 K).", "Measured on SrSiO3 (C2/c): standard entropy 96.6 J/(mol K), or 19.3 J/(K·mol of atoms) (298 K).", "Measured on SrSiO3 (C2/c): standard entropy 96.6 J/(mol K) (298 K)."], "ground_state": {"method": "r²SCAN", "program": "dft", "energy_above_hull_meV_per_atom": 16, "magnetic_order": "none"}, "notes_on_the_results": {"notes": ["The zone's boundary is listed only where a wave doubles the cell. The softest mode there has 55% of its kinetic energy on Sr, 28% on O and 16% on Si.", "The remaining notes are on the crystal's structure and ground state.", "The crystal lies 16 meV per atom above another structure of this formula, a measured one (COD 2006166) in space group C2/c."]}, "run_times": {"this_property": ["r²SCAN single point, 415 runs: from 8 s (30 atoms, 32 k-points) to 72 s (60 atoms, 16 k-points) on 16 vCPUs, summing to 2.4 h.", "r²SCAN DFPT permittivity and Born charges with their ground state (30 atoms, 24 k-points, further k-points of its own for the field's response): 28 s on 16 vCPUs (AMD EPYC).", "phonopy, phonon spectrum and thermal properties from given force constants (30 atoms): 12 s on 4 vCPUs (AMD EPYC).", "phonopy, phonon density of states from given force constants (30 atoms): 5 s on 4 vCPUs (AMD EPYC).", "phonopy, phonon dispersion from given force constants (30 atoms): 2 s on 4 vCPUs (AMD EPYC).", "Together these used 39 vCPU-hours."]}}